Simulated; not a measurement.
{"formula": "Cs3MnCl7", "space_group": "P4/mbm", "property": "electric field gradients and quadrupole couplings", "method": {"name": "r²SCAN+U+rVV10 (U = 1.7 eV on Mn)", "program": "dft", "known_error": "In our tests on 74 crystals, none a known magnet or with a U, 83 quadrupole couplings lay typically 10% from the measured ones, but small ones can be far off, and in four salts with nearly degenerate d orbitals Fe's Mössbauer splittings were mostly 1.6 to 3 times too large."}, "notes": ["The gradients are for atoms at rest. Vzz is the tensor's principal value of largest size. A coupling is the size of eQVzz/h, for the isotope's tabulated quadrupole moment Q (Stone, IAEA, INDC(NDS)-0833, 2021). A site's number counts its element's sites in the structure's order.", "The gradients are those of the magnetic state, whose order, uneven filling of the orbitals or slight distortion can give a site a gradient or an asymmetry that the structure's symmetry forbids. Where it makes a site's atoms differ, the largest is given. An NQR line leaves out the hyperfine field of that order, which would split it.", "The remaining notes are on the crystal's structure and ground state.", "In our tests on five chlorides and bromides, the gap in r²SCAN with a U was up to 1.5 eV too narrow.", "r²SCAN+U+rVV10 can choose the wrong magnetic order, or give one to a crystal that really has none."], "caution": "Some of these results are doubtful; see the notes after them.", "values": {"sites": {"Cs1": {"Vzz_1e21_V_per_m2": -4.04, "asymmetry": 0.0, "isotope": "133Cs", "quadrupole_coupling_size_MHz": 0.335, "highest_NQR_line_MHz": 0.072}, "Cs2": {"Vzz_1e21_V_per_m2": -2.02, "asymmetry": 0.9, "isotope": "133Cs", "quadrupole_coupling_size_MHz": 0.167, "highest_NQR_line_MHz": 0.033}, "Mn": {"Vzz_1e21_V_per_m2": -1.27, "asymmetry": 0.1, "isotope": "55Mn", "quadrupole_coupling_size_MHz": 10.2, "highest_NQR_line_MHz": 3.04}, "Cl1": {"Vzz_1e21_V_per_m2": 0.132, "asymmetry": 0.0, "Vzz_axis": "along c (towards a neighbouring Cs)", "isotope": "35Cl", "quadrupole_coupling_size_MHz": 0.26, "highest_NQR_line_MHz": 0.13}, "Cl2": {"Vzz_1e21_V_per_m2": 19.4, "asymmetry": 0.01, "Vzz_axis": "at right angles to c (towards a neighbouring Mn)", "isotope": "35Cl", "quadrupole_coupling_size_MHz": 38.3, "highest_NQR_line_MHz": 19.2}, "Cl3": {"Vzz_1e21_V_per_m2": 19.7, "asymmetry": 0.02, "Vzz_axis": "towards a neighbouring Mn", "isotope": "35Cl", "quadrupole_coupling_size_MHz": 38.9, "highest_NQR_line_MHz": 19.5}}}, "structure": {"cell": {"a": 9.756, "c": 7.131}, "sites": [["Cs", "2a", 0, 0, 0], ["Cs", "4h", 0.1792, 0.6792, 0.5], ["Mn", "2d", 0, 0.5, 0], ["Cl", "2b", 0, 0, 0.5], ["Cl", "4g", 0.1655, 0.6655, 0], ["Cl", "8k", 0.3829, 0.8829, 0.2272]], "relaxed_in": "r²SCAN+U+rVV10 (U = 1.7 eV on Mn)", "starting_structure": "a calculated one from the Alexandria database"}, "ground_state": {"method": "r²SCAN+U+rVV10", "program": "dft", "energy_above_hull_meV_per_atom": 30, "magnetic_order": "ferromagnetic", "kind_of_order_is_decided_in_this_method": false}, "notes_on_the_results": {"notes": ["By Löwdin's projections, Cl1's p orbital along the axis of Vzz holds 1.84 electrons, and the two across it 1.84 each on average; Cl2's p orbital along the axis of Vzz holds 1.60 electrons, and the two across it 1.88 each on average; Cl3's p orbital along the axis of Vzz holds 1.59 electrons, and the two across it 1.89 each on average. These counts move charge from anions to cations, so they compare only between sites with like neighbours, and to about 0.03 electron. In our tests such counts followed large changes of a gradient, but not always those of about 10%.", "Where the asymmetry is near 1, Vzz's sign and axis say little.", "The remaining notes are on the crystal's structure and ground state.", "The magnetic order is undecided, since the lowest states are too close to rank with confidence.", "The gap depends on the order: in r²SCAN+U+rVV10 and on the same k-points, another state, with opposed spins and no net moment, has a gap that is 0.08 eV wider."]}, "run_times": {"this_property": ["r²SCAN+U+rVV10 single point with electric field gradients (22 atoms, 72 k-points, spin-polarised): 67 s on 16 vCPUs (Intel Xeon).", "r²SCAN+U+rVV10 single point (22 atoms, 72 k-points, spin-polarised): 78 s on 16 vCPUs (Intel Xeon).", "Together these used 39 vCPU-minutes."]}}